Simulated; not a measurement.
{"formula": "Na2YScTe4", "space_group": "P2/m", "property": "electric field gradients and quadrupole couplings", "method": {"name": "r²SCAN+rVV10", "program": "dft", "known_error": "In our tests on 74 crystals, 83 quadrupole couplings of various elements lay typically 10% from the measured ones, and within 25% four times in five, though small ones can be far off."}, "notes": ["The gradients are for atoms at rest. Vzz is the tensor's principal value of largest size. A coupling is the size of eQVzz/h, for the isotope's tabulated quadrupole moment Q (Stone, IAEA, INDC(NDS)-0833, 2021). A site's number counts its element's sites in the structure's order.", "Spin–orbit coupling is left out, which can move the gradients at and beside Te. In our tests it moved some heavy elements' by next to nothing, and Bi's in Bi₂Se₃ by over half.", "The remaining notes are on the crystal's structure and ground state.", "Without spin–orbit coupling, a narrow gap in r²SCAN+rVV10 of a compound of Sb, Te, Hg or Tl can be too wide as well as too narrow.", "With spin–orbit coupling a gap in r²SCAN+rVV10 is usually too narrow, so it needn't be nearer the real one than the gap without."], "values": {"sites": {"Na1": {"Vzz_1e21_V_per_m2": -0.071, "asymmetry": 0.29, "Vzz_axis": "at 49° to its shortest bond (to Te)", "isotope": "23Na", "quadrupole_coupling_size_MHz": 0.178, "highest_NQR_line_MHz": 0.09}, "Na2": {"Vzz_1e21_V_per_m2": -0.089, "asymmetry": 0.34, "Vzz_axis": "at 46° to its shortest bond (to Te)", "isotope": "23Na", "quadrupole_coupling_size_MHz": 0.224, "highest_NQR_line_MHz": 0.114}, "Y": {"Vzz_1e21_V_per_m2": -0.5, "asymmetry": 0.28}, "Sc": {"Vzz_1e21_V_per_m2": -0.35, "asymmetry": 0.63, "isotope": "45Sc", "quadrupole_coupling_size_MHz": 1.87, "highest_NQR_line_MHz": 0.385}, "Te1": {"Vzz_1e21_V_per_m2": 5.56, "asymmetry": 0.24}, "Te2": {"Vzz_1e21_V_per_m2": -5.72, "asymmetry": 0.4}}}, "structure": {"cell": {"a": 7.464, "b": 4.309, "c": 7.822, "beta": 108.53}, "sites": [["Na", "1a", 0, 0, 0], ["Na", "1e", 0.5, 0.5, 0], ["Y", "1f", 0, 0.5, 0.5], ["Sc", "1g", 0.5, 0, 0.5], ["Te", "2m", 0.2542, 0, 0.7324], ["Te", "2n", 0.2679, 0.5, 0.2739]], "relaxed_in": "r²SCAN+rVV10", "starting_structure": "a calculated one from the Alexandria database"}, "ground_state": {"method": "r²SCAN+rVV10", "program": "dft", "energy_above_hull_meV_per_atom": 8, "magnetic_order": "none"}, "run_times": {"this_property": ["r²SCAN+rVV10 single point with electric field gradients (8 atoms, 168 k-points): 19 s on 4 vCPUs (Intel Xeon)."]}}